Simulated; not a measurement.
{"formula": "ScPtSi3", "space_group": "P2/m", "property": "electric field gradients and quadrupole couplings", "method": {"name": "r²SCAN", "program": "dft", "known_error": "These runs use's own PAW data, which differ from the ground state's."}, "notes": ["The gradients are for atoms at rest. Vzz is the tensor's principal value of largest size. A coupling is the size of eQVzz/h, for the isotope's tabulated quadrupole moment Q (Stone, IAEA, INDC(NDS)-0833, 2021). A site's number counts its element's sites in the structure's order.", "Spin–orbit coupling is left out, which can move the gradients at and beside Pt. In our tests it moved some heavy elements' by next to nothing, and Bi's in Bi₂Se₃ by over half.", "We haven't compared a gradient at Pt with measurement, so the known error doesn't cover it."], "caution": "Some of these results are doubtful; see the notes after them.", "structure": {"cell": {"a": 4.077, "b": 3.89, "c": 10.814, "beta": 100.69}, "sites": [["Sc", "2m", 0.1749, 0, 0.345], ["Pt", "2n", 0.3581, 0.5, 0.772], ["Si", "2m", 0.4633, 0, 0.1052], ["Si", "2n", 0.0682, 0.5, 0.1106], ["Si", "2n", 0.2772, 0.5, 0.5543]], "relaxed_in": "r²SCAN", "starting_structure": "a calculated one from the Alexandria database"}, "values": {"sites": {"Sc": {"Vzz_1e21_V_per_m2": 0.84, "asymmetry": 0.31, "isotope": "45Sc", "quadrupole_coupling_size_MHz": 4.46, "highest_NQR_line_MHz": 0.946}, "Pt": {"Vzz_1e21_V_per_m2": -14.2, "asymmetry": 0.22, "Vzz_axis": "at 19° to its shortest bond (to Si)"}, "Si1": {"Vzz_1e21_V_per_m2": 2.72, "asymmetry": 0.77}, "Si2": {"Vzz_1e21_V_per_m2": -2.88, "asymmetry": 0.85}, "Si3": {"Vzz_1e21_V_per_m2": -3.49, "asymmetry": 0.55}}}, "ground_state": {"method": "r²SCAN", "program": "dft", "energy_above_hull_meV_per_atom": 67, "magnetic_order": "none"}, "notes_on_the_results": {"notes": ["By Löwdin's projections in the DFT code, Pt's d orbitals hold 8.96 electrons, and dxy + dx²−y² − (dxz + dyz)/2 − dz² is +0.01, with z along the axis of Vzz. These counts move charge from anions to cations, so they compare only between sites with like neighbours, and to about 0.03 electron. A positive imbalance makes Vzz more positive, but uneven p orbitals, which aren't counted, often outweigh it.", "The gradient at Pt is what is left of large parts that cancel.", "At Sc, Si1, Si2 and Si3, a coarser mesh of k-points may change the gradient by up to a quarter, or by 0.04 × 10²¹ V/m² where it is small.", "Where the asymmetry is near 1, Vzz's sign and axis say little."]}, "run_times": {"this_property": ["r²SCAN single point with electric field gradients (10 atoms, 2,520 k-points): 45 s on 16 vCPUs (Intel Xeon).", "r²SCAN single point with electric field gradients on a coarser k-mesh as a check (10 atoms, 1,152 k-points): 95 s on 4 vCPUs (Intel Xeon).", "r²SCAN single point (10 atoms, 528 k-points): 9 s on 16 vCPUs (AMD EPYC).", "Together these used 21 vCPU-minutes."]}}